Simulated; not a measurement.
{"material": "Fe₃Si on diamond(110)", "family": "contacts to diamond", "design": {"semiconductor": "diamond", "face": "(110)", "contact": "Fe3Si", "termination": null}, "name": "Fe₃Si on diamond(110)", "semiconductor": "diamond", "semiconductor_face": "(110)", "contact": "Fe3Si", "contact_structure": "D0₃", "contact_space_group": "Fm-3m", "spin": "parallel moments", "terminating_element": null, "segregated_element": null, "method": "Periodic cells of alternating semiconductor and contact, each with two interfaces and its own orientation of the contact, which takes the strain. The learned potential PET-MAD chose each cell's endings and arrangement. Our DFT code then relaxed all but the semiconductor's middle in r²SCAN (PAW, 480 eV). A barrier joins r²SCAN's Fermi level to the bulk's HSE06 band edges through the electrostatic potential in that middle, with spin–orbit coupling in the valence edge. It and the interface energy are means of the cell's two interfaces. The interface energy is against the bulk semiconductor and the strained contact, whose strain energy is the learned potential's, at the chemical potentials given, which are in the middle of any range that is left free, and against the pure element for any added atoms. That with no reservoir has each cell at the potentials that favour it least, of those that the two crystals allow. A relaxation has settled once its forces are under 0.12 eV/Å and the next step promises under 0.03 eV, or once they are under 0.35 eV/Å and two steps have gained under 0.03 eV.", "check_against_measurements": {"summary": "This method failed its comparison with measurements on such contacts. Against published hole barriers of 38 contacts on bare or terminated diamond, it was 0.62 eV off (root mean square), and 0.31 eV too high on average. The difference between two contacts or terminations was 0.66 eV off, which ties with the 0.67 eV of predicting none. Compounds and interface energies are unchecked. That comparison came before terminated faces were made to keep their order, and a rerun of most of those cases was no better. The calculated gap is 5.30 eV, against a measured 5.47 (as quoted by Baumann and Nemanich, Journal of Applied Physics 83, 2072, 1998). So these values are this method's, and aren't known to be a real contact's.", "properties": {}}, "notes": ["with one cell, the barrier is that of the arrangement found, and another search could give a different one", "every interface is clean and at 0 K; the search lets the outer 3 to 4 Å of each crystal mix, which for a reactive metal can take up most or all of the contact, as that may be only 11 Å thick", "the search is short and can miss the lowest arrangement, and the barriers have no image lowering or band bending", "the k-mesh is shifted to leave out the zone's centre, so states at a band's very edge aren't sampled; a negative barrier means that the Fermi level lies in the band, and its size is rough", "VASP supplied the band edges' small steps from the k-mesh to the true extrema, and the spin–orbit shift", "the learned potential has no spin; in r²SCAN the moments were set parallel and no other order was tried, though the real crystal may be antiferromagnetic or nonmagnetic"], "caution": "Some of these results are doubtful; see the notes after them.", "electron_barrier_eV": 4.08, "hole_barrier_eV": 1.22, "hse06_band_gap_eV": 5.3, "interface_energy_J_per_m2": 4.71, "interface_energy_with_no_reservoir_J_per_m2": 4.77, "values_are": "means over the cells", "cells_without_a_result": 0, "barrier_standard_error_eV": 0.14, "barrier_standard_error_is": "from the 0.14 eV by which such a contact's cells usually scatter", "chemical_potentials_against_the_elements_eV": {"C": 0.0, "Fe": -0.14, "Si": -0.41}, "cells": [{"contact_face": "(111)", "contact_strains_percent": [3.4, -5.0], "area_angstrom2": 53.8, "formula": "C156Fe51Si16", "electron_barrier_eV": 4.08, "hole_barrier_eV": 1.22, "interface_energy_J_per_m2": 4.71, "k_mesh": [4, 4, 1], "largest_force_eV_per_angstrom": 0.81, "relaxation_settled": false, "thickest_mixed_layer_angstrom": 0.0, "contact_atoms": 67, "contact_atoms_over_3.6_angstrom_from_the_semiconductors": 44, "structure_from_the_learned_potential": {"lattice_angstrom": [[0.0, 7.121, 0.0], [-7.553, 0.0, 0.0], [-0.101, -1.986, 29.889]], "species": ["Fe", "Fe", "Fe", "Fe", "Fe", "Fe", "Fe", "Fe", "Si", "Si", "Si", "Si", "Fe", "Fe", "Fe", "Fe", "Fe", "Fe", "Fe", "Fe", "C", "C", "C", "C", "C", "C", "C", "C", "C", "C", "C", "C", "C", "C", "C", "C", "C", "C", "C", "C", "C", "C", "C", "C", "C", "C", "C", "C", "C", "C", "C", "C", "C", "C", "C", "C", "C", "C", "C", "C", "C", "C", "C", "C", "C", "C", "C", "C", "C", "C", "C", "C", "C", "C", "C", "C", "C", "C", "C", "C", "C", "C", "C", "C", "C", "C", "C", "C", "C", "C", "C", "C", "C", "C", "C", "C", "C", "C", "C", "C", "C", "C", "C", "C", "C", "C", "C", "C", "C", "C", "C", "C", "C", "C", "C", "C", "C", "C", "C", "C", "C", "C", "C", "C", "C", "C", "C", "C", "C", "C", "C", "C", "C", "C", "C", "C", "C", "C", "C", "C", "C", "C", "C", "C", "C", "C", "C", "C", "C", "C", "C", "C", "C", "C", "C", "C", "C", "C", "C", "C", "C", "C", "C", "C", "C", "C", "C", "C", "C", "C", "C", "C", "C", "C", "C", "C", "Fe", "Fe", "Fe", "Fe", "Fe", "Fe", "Fe", "Si", "Si", "Si", "Si", "Fe", "Fe", "Fe", "Fe", "Fe", "Fe", "Fe", "Fe", "Fe", "Fe", "Fe", "Fe", "Si", "Si", "Si", "Si", "Fe", "Fe", "Fe", "Fe", "Fe", "Fe", "Fe", "Fe", "Fe", "Fe", "Fe", "Fe", "Si", "Si", "Si", "Si", "Fe", "Fe", "Fe", "Fe"], "cartesian_positions_angstrom": [[-2.632, 6.829, -12.462], [-4.908, 3.268, -12.465], [-0.652, 3.112, -12.264], [-6.892, 6.673, -12.259], [-4.791, 5.813, -11.823], [-2.753, 2.254, -11.82], [-6.527, 1.787, -11.765], [-1.016, 5.346, -11.765], [-6.536, 4.177, -11.004], [-4.069, 0.654, -10.915], [-1.007, 0.618, -11.003], [-3.469, 4.22, -10.921], [-1.474, 3.773, -10.065], [-6.065, 0.213, -10.068], [-2.534, 6.16, -10.054], [-5.004, 2.601, -10.057], [-7.402, 2.104, -9.573], [-0.138, 5.668, -9.571], [-2.512, 1.649, -9.5], [-5.031, 5.208, -9.5], [-2.5, 3.57, -8.237], [-5.042, 0.016, -8.241], [-2.519, 0.026, -8.22], [-5.035, 3.58, -8.219], [-6.344, 0.849, -8.174], [-1.206, 4.416, -8.174], [-0.009, 7.095, -8.156], [-7.541, 3.538, -8.16], [-3.765, 0.865, -8.158], [-3.785, 4.413, -8.15], [-1.234, 0.881, -8.137], [-6.317, 4.444, -8.144], [-2.507, 6.214, -6.958], [-5.039, 2.653, -6.952], [-3.772, 5.335, -6.932], [-2.504, 2.654, -6.944], [-5.04, 6.222, -6.948], [-1.251, 5.334, -6.935], [-6.288, 1.773, -6.94], [-3.773, 1.78, -6.937], [-1.247, 1.777, -6.905], [-6.295, 5.336, -6.91], [-0.004, 6.206, -6.902], [-7.539, 2.644, -6.911], [-2.512, -0.004, -5.673], [-5.029, 3.556, -5.675], [-3.773, 4.442, -5.651], [-5.029, -0.006, -5.676], [-1.263, 4.438, -5.663], [-2.516, 3.552, -5.672], [-6.285, 0.876, -5.665], [-3.772, 0.882, -5.662], [-7.551, 3.553, -5.665], [-1.251, 0.878, -5.65], [0.008, 7.114, -5.66], [-6.29, 4.438, -5.649], [-2.52, 6.228, -4.404], [-1.264, 5.34, -4.404], [-5.035, 6.223, -4.405], [-5.03, 2.666, -4.405], [-3.773, 5.344, -4.4], [-2.514, 2.662, -4.4], [-6.289, 1.778, -4.407], [-1.255, 1.778, -4.401], [0.004, 2.667, -4.401], [-3.772, 1.78, -4.406], [-6.296, 5.338, -4.401], [-0.002, 6.228, -4.4], [0.0, 0.0, -3.147], [-1.259, 4.451, -3.147], [0.0, 3.561, -3.147], [-1.259, 0.89, -3.147], [-5.036, 0.0, -3.147], [-6.294, 4.451, -3.147], [-5.036, 3.561, -3.147], [-6.294, 0.89, -3.147], [-2.518, 0.0, -3.147], [-3.777, 4.451, -3.147], [-2.518, 3.561, -3.147], [-3.777, 0.89, -3.147], [-6.294, 1.78, -1.888], [0.0, 6.231, -1.888], [-6.294, 5.341, -1.888], [0.0, 2.67, -1.888], [-3.777, 1.78, -1.888], [-5.036, 6.231, -1.888], [-3.777, 5.341, -1.888], [-5.036, 2.67, -1.888], [-1.259, 1.78, -1.888], [-2.518, 6.231, -1.888], [-1.259, 5.341, -1.888], [-2.518, 2.67, -1.888], [-5.036, 3.561, -0.629], [-6.294, 0.89, -0.629], [-5.036, 0.0, -0.629], [-6.294, 4.451, -0.629], [-2.518, 3.561, -0.629], [-3.777, 0.89, -0.629], [-2.518, 0.0, -0.629], [-3.777, 4.451, -0.629], [0.0, 3.561, -0.629], [-1.259, 0.89, -0.629], [0.0, 0.0, -0.629], [-1.259, 4.451, -0.629], [-3.777, 5.341, 0.629], [-5.036, 2.67, 0.629], [-3.777, 1.78, 0.629], [-5.036, 6.231, 0.629], [-1.259, 5.341, 0.629], [-2.518, 2.67, 0.629], [-1.259, 1.78, 0.629], [-2.518, 6.231, 0.629], [-6.294, 5.341, 0.629], [-7.553, 2.67, 0.629], [-6.294, 1.78, 0.629], [-7.553, 6.231, 0.629], [-2.518, 0.0, 1.888], [-3.777, 4.451, 1.888], [-2.518, 3.561, 1.888], [-3.777, 0.89, 1.888], [0.0, 0.0, 1.888], [-1.259, 4.451, 1.888], [0.0, 3.561, 1.888], [-1.259, 0.89, 1.888], [-5.036, 0.0, 1.888], [-6.294, 4.451, 1.888], [-5.036, 3.561, 1.888], [-6.294, 0.89, 1.888], [-1.259, 1.78, 3.147], [-2.518, 6.231, 3.147], [-1.259, 5.341, 3.147], [-2.518, 2.67, 3.147], [-6.294, 1.78, 3.147], [-7.553, 6.231, 3.147], [-6.294, 5.341, 3.147], [-7.553, 2.67, 3.147], [-3.777, 1.78, 3.147], [-5.036, 6.231, 3.147], [-3.777, 5.341, 3.147], [-5.036, 2.67, 3.147], [-1.255, 4.48, 4.398], [-2.514, 3.576, 4.393], [-0.01, 3.572, 4.392], [-7.537, -0.001, 4.4], [-1.255, 0.878, 4.413], [-3.781, 0.886, 4.414], [-6.29, 0.892, 4.408], [-2.528, 0.005, 4.399], [-6.302, 4.456, 4.412], [-5.037, 7.11, 4.408], [-3.776, 4.46, 4.415], [-5.032, 3.575, 4.395], [-1.259, 1.787, 5.655], [-5.026, 2.673, 5.642], [-6.284, 1.821, 5.652], [-0.005, 2.659, 5.649], [-2.51, 2.654, 5.655], [-1.248, 5.411, 5.662], [-3.785, 1.792, 5.669], [-7.538, 6.26, 5.694], [-5.037, 6.198, 5.698], [-6.294, 5.344, 5.7], [-2.518, 6.24, 5.697], [-3.767, 5.341, 5.715], [-1.25, 4.459, 6.803], [-0.058, 3.564, 6.851], [-2.449, 3.565, 6.857], [-6.264, 0.916, 6.874], [-5.089, 0.045, 6.865], [-2.529, 0.079, 6.889], [-7.533, 0.118, 6.921], [-6.293, 4.373, 6.923], [-3.812, 0.86, 6.933], [-3.754, 4.371, 6.941], [-5.026, 3.484, 6.944], [-1.271, 0.928, 6.976], [-5.018, 1.883, 8.29], [-1.27, 2.592, 8.319], [-6.342, 6.646, 8.4], [-2.407, 4.725, 8.439], [-7.535, 4.633, 8.47], [-5.035, 4.487, 8.688], [-2.65, 0.648, 8.714], [-1.011, 6.381, 9.613], [-6.692, 2.828, 9.621], [-4.586, 6.585, 9.716], [-3.13, 2.917, 9.662], [-1.06, 1.567, 10.437], [-6.587, 5.288, 10.458], [-4.82, 1.636, 10.546], [-3.014, 5.227, 10.552], [-1.012, 3.975, 10.607], [-6.746, 0.456, 10.776], [-2.906, 0.42, 11.085], [-4.857, 4.004, 11.106], [-1.031, 6.268, 11.935], [-6.74, 2.76, 11.937], [-4.832, 6.411, 12.053], [-2.904, 2.821, 11.98], [-2.952, 5.164, 12.773], [-1.073, 1.552, 12.766], [-6.684, 5.12, 12.78], [-4.792, 1.623, 12.774], [-4.812, 3.916, 13.512], [-2.924, 0.357, 13.525], [-1.051, 3.963, 13.395], [-6.714, 0.43, 13.394], [-6.812, 2.712, 14.241], [-4.914, 6.274, 14.346], [-2.836, 2.704, 14.326], [-0.932, 6.261, 14.24], [-2.932, 5.099, 15.018], [-1.046, 1.41, 15.163], [-6.7, 4.972, 15.17], [-4.821, 1.539, 15.018], [-4.749, 3.804, 15.813], [-3.002, 0.243, 15.816], [-1.107, 3.814, 15.779], [-6.643, 0.26, 15.784], [-6.709, 2.636, 16.497], [-4.791, 6.067, 16.644], [-2.961, 2.513, 16.627], [-1.039, 6.194, 16.495]]}, "structure_relaxed_in_r2scan": {"lattice_angstrom": [[0.0, 7.121, 0.0], [-7.553, 0.0, 0.0], [-0.014, -1.85, 30.966]], "species": ["Fe", "Fe", "Fe", "Fe", "Fe", "Fe", "Fe", "Fe", "Si", "Si", "Si", "Si", "Fe", "Fe", "Fe", "Fe", "Fe", "Fe", "Fe", "Fe", "C", "C", "C", "C", "C", "C", "C", "C", "C", "C", "C", "C", "C", "C", "C", "C", "C", "C", "C", "C", "C", "C", "C", "C", "C", "C", "C", "C", "C", "C", "C", "C", "C", "C", "C", "C", "C", "C", "C", "C", "C", "C", "C", "C", "C", "C", "C", "C", "C", "C", "C", "C", "C", "C", "C", "C", "C", "C", "C", "C", "C", "C", "C", "C", "C", "C", "C", "C", "C", "C", "C", "C", "C", "C", "C", "C", "C", "C", "C", "C", "C", "C", "C", "C", "C", "C", "C", "C", "C", "C", "C", "C", "C", "C", "C", "C", "C", "C", "C", "C", "C", "C", "C", "C", "C", "C", "C", "C", "C", "C", "C", "C", "C", "C", "C", "C", "C", "C", "C", "C", "C", "C", "C", "C", "C", "C", "C", "C", "C", "C", "C", "C", "C", "C", "C", "C", "C", "C", "C", "C", "C", "C", "C", "C", "C", "C", "C", "C", "C", "C", "C", "C", "C", "C", "C", "C", "Fe", "Fe", "Fe", "Fe", "Fe", "Fe", "Fe", "Si", "Si", "Si", "Si", "Fe", "Fe", "Fe", "Fe", "Fe", "Fe", "Fe", "Fe", "Fe", "Fe", "Fe", "Fe", "Si", "Si", "Si", "Si", "Fe", "Fe", "Fe", "Fe", "Fe", "Fe", "Fe", "Fe", "Fe", "Fe", "Fe", "Fe", "Si", "Si", "Si", "Si", "Fe", "Fe", "Fe", "Fe"], "cartesian_positions_angstrom": [[-2.836, 6.541, -12.895], [-4.718, 2.978, -12.887], [-0.917, 2.914, -12.737], [-6.644, 6.466, -12.725], [-4.767, 5.33, -12.052], [-2.782, 1.768, -12.048], [-6.473, 1.618, -11.938], [-1.088, 5.179, -11.946], [-6.659, 3.918, -11.252], [-4.39, 0.405, -11.286], [-0.9, 0.354, -11.25], [-3.157, 3.967, -11.295], [-1.424, 3.658, -9.92], [-6.131, 0.098, -9.919], [-2.663, 6.049, -10.027], [-4.89, 2.493, -10.03], [-7.536, 1.958, -9.693], [-0.019, 5.517, -9.694], [-2.542, 1.498, -9.714], [-5.011, 5.063, -9.717], [-2.506, 3.598, -8.153], [-5.043, 0.037, -8.153], [-2.518, 0.023, -8.196], [-5.033, 3.584, -8.2], [-6.295, 0.851, -8.095], [-1.257, 4.414, -8.094], [0.02, 7.115, -8.157], [-7.575, 3.553, -8.157], [-3.774, 0.868, -8.139], [-3.777, 4.428, -8.144], [-1.238, 0.856, -8.145], [-6.315, 4.413, -8.148], [-2.522, 6.217, -6.946], [-5.041, 2.655, -6.951], [-3.777, 5.344, -6.93], [-2.526, 2.646, -6.937], [-5.04, 6.208, -6.937], [-1.255, 5.363, -6.926], [-6.303, 1.797, -6.927], [-3.787, 1.78, -6.923], [-1.266, 1.77, -6.917], [-6.293, 5.321, -6.918], [0.014, 6.206, -6.915], [-7.566, 2.645, -6.914], [-2.52, -0.007, -5.675], [-5.024, 3.549, -5.679], [-3.771, 4.443, -5.662], [-5.06, 0.005, -5.676], [-1.26, 4.449, -5.661], [-2.511, 3.556, -5.668], [-6.317, 0.89, -5.66], [-3.785, 0.869, -5.662], [-7.557, 3.559, -5.668], [-1.263, 0.881, -5.65], [-0.01, 7.107, -5.658], [-6.286, 4.43, -5.654], [-2.516, 6.226, -4.406], [-1.255, 5.34, -4.407], [-5.029, 6.238, -4.412], [-5.04, 2.666, -4.405], [-3.777, 5.339, -4.408], [-2.529, 2.666, -4.405], [-6.3, 1.78, -4.406], [-1.265, 1.784, -4.403], [-0.005, 2.673, -4.406], [-3.784, 1.772, -4.413], [-6.279, 5.336, -4.409], [0.012, 6.22, -4.396], [0.0, 0.0, -3.147], [-1.259, 4.451, -3.147], [0.0, 3.561, -3.147], [-1.259, 0.89, -3.147], [-5.036, 0.0, -3.147], [-6.294, 4.451, -3.147], [-5.036, 3.561, -3.147], [-6.294, 0.89, -3.147], [-2.518, 0.0, -3.147], [-3.777, 4.451, -3.147], [-2.518, 3.561, -3.147], [-3.777, 0.89, -3.147], [-6.294, 1.78, -1.888], [0.0, 6.231, -1.888], [-6.294, 5.341, -1.888], [0.0, 2.67, -1.888], [-3.777, 1.78, -1.888], [-5.036, 6.231, -1.888], [-3.777, 5.341, -1.888], [-5.036, 2.67, -1.888], [-1.259, 1.78, -1.888], [-2.518, 6.231, -1.888], [-1.259, 5.341, -1.888], [-2.518, 2.67, -1.888], [-5.036, 3.561, -0.629], [-6.294, 0.89, -0.629], [-5.036, 0.0, -0.629], [-6.294, 4.451, -0.629], [-2.518, 3.561, -0.629], [-3.777, 0.89, -0.629], [-2.518, 0.0, -0.629], [-3.777, 4.451, -0.629], [0.0, 3.561, -0.629], [-1.259, 0.89, -0.629], [0.0, 0.0, -0.629], [-1.259, 4.451, -0.629], [-3.777, 5.341, 0.629], [-5.036, 2.67, 0.629], [-3.777, 1.78, 0.629], [-5.036, 6.231, 0.629], [-1.259, 5.341, 0.629], [-2.518, 2.67, 0.629], [-1.259, 1.78, 0.629], [-2.518, 6.231, 0.629], [-6.294, 5.341, 0.629], [-7.553, 2.67, 0.629], [-6.294, 1.78, 0.629], [-7.553, 6.231, 0.629], [-2.518, 0.0, 1.888], [-3.777, 4.451, 1.888], [-2.518, 3.561, 1.888], [-3.777, 0.89, 1.888], [0.0, 0.0, 1.888], [-1.259, 4.451, 1.888], [0.0, 3.561, 1.888], [-1.259, 0.89, 1.888], [-5.036, 0.0, 1.888], [-6.294, 4.451, 1.888], [-5.036, 3.561, 1.888], [-6.294, 0.89, 1.888], [-1.259, 1.78, 3.147], [-2.518, 6.231, 3.147], [-1.259, 5.341, 3.147], [-2.518, 2.67, 3.147], [-6.294, 1.78, 3.147], [-7.553, 6.231, 3.147], [-6.294, 5.341, 3.147], [-7.553, 2.67, 3.147], [-3.777, 1.78, 3.147], [-5.036, 6.231, 3.147], [-3.777, 5.341, 3.147], [-5.036, 2.67, 3.147], [-1.26, 4.467, 4.41], [-2.511, 3.562, 4.402], [-0.003, 3.572, 4.394], [-7.562, 0.005, 4.404], [-1.274, 0.883, 4.403], [-3.802, 0.887, 4.411], [-6.305, 0.895, 4.41], [-2.54, 0.009, 4.406], [-6.295, 4.453, 4.408], [-5.056, 7.109, 4.419], [-3.77, 4.447, 4.411], [-5.033, 3.571, 4.401], [-1.266, 1.777, 5.658], [-5.032, 2.673, 5.66], [-6.299, 1.826, 5.666], [-0.013, 2.659, 5.649], [-2.514, 2.647, 5.662], [-1.265, 5.398, 5.66], [-3.781, 1.789, 5.678], [-7.559, 6.25, 5.687], [-5.049, 6.185, 5.7], [-6.314, 5.346, 5.684], [-2.539, 6.23, 5.681], [-3.781, 5.331, 5.697], [-1.25, 4.443, 6.815], [-0.029, 3.592, 6.844], [-2.47, 3.592, 6.855], [-6.289, 0.867, 6.833], [-5.079, 0.051, 6.838], [-2.528, 0.041, 6.897], [-7.551, 0.068, 6.891], [-6.306, 4.39, 6.877], [-3.807, 0.848, 6.899], [-3.753, 4.385, 6.913], [-5.027, 3.566, 6.915], [-1.266, 0.898, 6.936], [-4.934, 1.893, 8.392], [-1.214, 2.602, 8.365], [-6.415, 6.967, 8.587], [-2.486, 5.173, 8.456], [-7.519, 4.81, 8.515], [-4.92, 4.321, 8.879], [-2.716, 0.658, 8.839], [-0.96, 6.483, 9.966], [-6.661, 2.885, 9.931], [-4.642, 6.619, 9.998], [-2.963, 3.014, 9.894], [-1.025, 1.643, 10.593], [-6.519, 5.273, 10.686], [-4.717, 1.737, 10.715], [-2.967, 5.29, 10.75], [-0.985, 4.088, 11.105], [-6.639, 0.478, 11.419], [-2.846, 0.459, 11.561], [-4.759, 3.964, 11.6], [-0.926, 6.251, 12.317], [-6.787, 2.786, 12.328], [-4.788, 6.358, 12.412], [-2.725, 2.82, 12.342], [-2.87, 5.111, 13.206], [-0.961, 1.389, 13.17], [-6.62, 5.063, 13.216], [-4.743, 1.594, 13.169], [-4.742, 3.833, 14.006], [-2.88, 0.274, 13.995], [-0.974, 3.8, 13.881], [-6.584, 0.26, 13.968], [-6.632, 2.561, 14.819], [-4.733, 6.095, 14.859], [-2.85, 2.571, 14.808], [-0.962, 6.134, 14.798], [-2.826, 4.848, 15.664], [-0.968, 1.3, 15.663], [-6.648, 4.869, 15.684], [-4.731, 1.295, 15.664], [-4.756, 3.609, 16.449], [-2.832, 0.019, 16.464], [-0.942, 3.603, 16.459], [-6.643, 0.068, 16.454], [-6.649, 2.349, 17.318], [-4.793, 5.906, 17.303], [-2.803, 2.342, 17.282], [-0.918, 5.908, 17.316]]}}], "notes_on_the_results": {"notes": ["the relaxation of cell 1 stopped before it had settled, so those values aren't a fully relaxed interface's", "the search could add or remove atoms at the chemical potentials given, as if from a reservoir, and the interface energy includes what that gained; had the two crystals been their only source, with pure elements left over, the same cells would give 4.77 J/m², or less if those elements reacted in turn"]}, "run_times": ["structure search with the learned potential PET-MAD (223 atoms): 1,395 s on 16 vCPUs (AMD EPYC).", "r²SCAN relaxation in our DFT code (223 atoms): 1,335 s on 16 vCPUs (AMD EPYC).", "r²SCAN single point in our DFT code (223 atoms): 2,705 s on 16 vCPUs (AMD EPYC)."]}